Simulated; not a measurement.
{"material": "amorphous SiO₂/largely crystalline HfO₂ with an oxide layer of 50% C and 50% Y", "family": "dipole layers between amorphous silica and largely crystalline hafnia", "design": {"dopant": "Y", "codopant": "C", "share": 50}, "added_cations_1e14_per_cm2": {"C": 3.63, "Y": 3.63}, "method": "Learned potentials made this structure. NEP89 quenched the two films, and PET-MAD relaxed them, and then, with every mass set to 25 u, melted the middle of the stack at 5000 K, held it at 3200 K for 4.5 ps, cooled it to 1400 K in 9 ps and then to 100 K, and relaxed it. r²SCAN at 500 eV (PAW, Γ point, dipole correction) then relaxed it for up to 12 steps, towards 0.12 eV/Å. Atoms tagged 0 stayed where the potentials put them, and those tagged 2 moved as one body. The undoped stacks' and crystalline oxides' values were calculated beforehand in the DFT code, with the same PAW files. A threshold shift is the vacuum step of a blank, which is the same stack with a layer of HfO₂, less this stack's. In trials with C alone, no chain of bonds joined the silica to the hafnia in 12 of 16 cells. The shift of such a cell is that of two separate faces with the oxide between them, and not of a bonded gate stack. About half of the carbon was free CO₂.", "check_against_measurements": "This method missed its check: for six elements, differences between mean shifts were 0.32 V off, where 0.25 was allowed and predicting no change gives 0.44. That supports a large change's direction, and not its size. The other quantities are unchecked. No measured shift was compared for C. Measured with Y alone, in other stacks: −0.14 V for 0.1 nm of its oxide, and −0.22 V for 0.7 nm (Zheng et al., IEEE Transactions on Electron Devices, 2022).", "limits": "There is no silicon channel, gate metal or fixed charge, and the layer was put at the interface by hand. The potentials have no explicit long-range electrostatics. PET-MAD's energies favour large dipoles more than r²SCAN's do, so it probably exaggerates differences between layers. The slab's free faces can set its gap. The melt's height is fixed by an assumed volume for each oxide, which the added thickness mostly repeats.", "note": "This is one small glass. Its step scatters from glass to glass by 0.6 to 1.2 V, depending on the layer, so only the mean of many is a prediction. A state's shares are as the DFT code divides it among the atoms, and another division would give other shares.", "zero_of_the_shifts": "The blank only adds HfO₂ to HfO₂, which should shift nothing, yet its vacuum step lies 0.26 ± 0.05 V from that of the stack with no layer, for an unknown cause. So the zero of these shifts is unsure by about that much, and those from the blank were mostly more negative than the measured ones.", "threshold_shift_of_all_cells_V": {"mean": -0.481, "standard_error": 0.088, "cells": 124, "mean_from_the_stack_with_no_layer": -0.215}, "r2SCAN": {"vacuum_step_hafnia_less_silica_eV": -1.524, "slab_gap_eV": 4.049, "highest_filled_state_shares": {"O": 0.95, "Si": 0.0, "Hf": 0.05, "C": 0.0, "Y": 0.0}, "lowest_empty_state_shares": {"O": 0.4, "Si": 0.0, "Hf": 0.6, "C": 0.0, "Y": 0.0}, "threshold_shift_V": -0.479, "largest_force_left_eV_per_angstrom": 0.202, "dopants": {"C": {"effective_coordination_number": 2.66, "oxygen_bond_angstrom": 1.253, "share_of_its_oxygens_on_Si": 0.45, "share_of_its_oxygens_on_Hf": 0.0}, "Y": {"effective_coordination_number": 5.12, "oxygen_bond_angstrom": 2.259, "share_of_its_oxygens_on_Si": 0.22, "share_of_its_oxygens_on_Hf": 0.61}}, "Si_O_Si_bridges": 40, "oxygens_on_one_Si": 16, "O_O_bonds": 0}, "structure_from_the_learned_potentials": {"cell_angstrom": [10.5, 10.5, 31.0], "elements": "O O Si O Si Si Si O O O O Si O O O O O O O Si O Si O Si O Si Si O O Si O Si O O O O O Si O O Si O Si Si O O Si O O O O Si Si O O O Si O Si O O O O O O O O Si O Si Si O Hf O O Hf O Hf O O Hf O Hf O O O O O Hf Hf O O Hf O O O O Hf O O Hf O O O O O O O Hf Hf O O O O Hf O Hf O Hf Hf O O Hf Hf Hf O O Hf O O Hf O Hf O O O O Hf O Hf O O O O O C O O O C O O O Y O Y C O Y O C O O O O Y", "tags": "0111000110110110100101010110110110111100010001011111101100011000100111012211111112222121122112112121121111221221212222211222112122222111221121211111111111111111111111", "positions_angstrom": [[1.367, 3.552, 9.49], [1.835, 2.86, 12.0], [6.953, 4.75, 9.995], [6.531, 6.844, 13.597], [2.68, 0.043, 7.694], [1.785, 3.06, 7.993], [7.221, 2.867, 6.378], [5.897, 1.125, 14.209], [9.618, 9.423, 12.034], [1.906, 1.447, 7.926], [5.853, 10.335, 11.758], [3.342, 9.659, 12.34], [5.672, 4.278, 9.082], [8.752, 6.268, 12.479], [1.692, 8.452, 15.796], [3.459, 10.0, 9.04], [10.412, 10.355, 16.476], [0.466, 3.497, 7.068], [2.461, 7.602, 9.02], [0.153, 8.904, 15.877], [6.526, 1.433, 5.977], [10.337, 6.003, 12.35], [8.234, 2.994, 7.73], [7.207, 9.848, 11.013], [9.153, 5.465, 7.0], [7.261, 6.784, 12.145], [9.029, 9.784, 13.5], [6.089, 9.77, 7.211], [8.06, 0.721, 11.273], [5.858, 10.253, 13.388], [8.081, 5.749, 9.319], [0.504, 8.842, 11.404], [3.37, 0.773, 12.172], [5.876, 3.805, 6.591], [1.87, 1.411, 14.288], [0.485, 7.233, 11.517], [6.458, 5.696, 11.234], [2.698, 1.99, 13.053], [10.291, 7.312, 8.314], [7.688, 7.738, 7.789], [4.943, 3.433, 7.902], [9.84, 8.814, 14.461], [8.811, 6.591, 8.121], [9.366, 3.856, 6.848], [3.839, 0.305, 6.547], [3.825, 8.601, 11.178], [5.399, 0.698, 6.943], [3.87, 3.004, 13.589], [10.02, 2.282, 10.883], [4.437, 9.422, 13.602], [3.641, 6.204, 13.536], [0.743, 3.351, 10.956], [8.485, 2.255, 11.336], [5.242, 8.067, 9.001], [7.599, 3.381, 10.614], [6.454, 4.44, 14.81], [3.756, 8.474, 9.572], [8.5, 3.417, 5.459], [6.584, 8.789, 8.378], [7.412, 9.658, 13.696], [0.05, 4.714, 11.43], [1.533, 9.385, 7.398], [3.312, 3.668, 7.691], [7.314, 9.8, 9.427], [7.316, 8.242, 11.419], [0.505, 9.265, 9.791], [5.182, 1.82, 8.134], [3.292, 1.601, 17.636], [8.289, 2.656, 12.987], [6.608, 6.034, 14.995], [1.046, 8.33, 8.577], [1.729, 9.343, 12.36], [8.377, 9.619, 24.007], [4.879, 0.555, 25.534], [1.78, 2.28, 17.576], [5.04, 8.772, 20.106], [6.394, 10.308, 19.723], [5.24, 2.824, 14.927], [4.57, 7.194, 21.332], [4.718, 1.99, 21.51], [10.296, 6.131, 21.492], [10.125, 5.487, 23.725], [1.373, 4.368, 24.011], [3.127, 0.231, 23.722], [3.126, 5.478, 23.716], [8.281, 10.457, 21.752], [10.127, 0.236, 23.714], [6.904, 7.833, 20.517], [1.139, 8.837, 20.221], [6.627, 6.954, 25.107], [1.375, 0.553, 25.535], [6.358, 5.252, 20.03], [3.073, 5.788, 21.556], [1.372, 2.995, 25.485], [1.685, 8.07, 18.493], [7.756, 7.56, 17.642], [4.872, 2.997, 25.489], [6.101, 5.835, 17.999], [3.125, 2.953, 23.529], [1.632, 7.16, 21.312], [8.337, 4.129, 19.792], [8.374, 5.807, 25.541], [10.3, 10.244, 19.721], [1.695, 2.003, 20.962], [1.404, 10.052, 21.938], [9.8, 7.825, 20.562], [10.126, 8.21, 23.528], [6.626, 8.208, 23.524], [6.487, 0.92, 21.405], [10.127, 6.957, 25.113], [4.876, 5.805, 25.53], [4.908, 4.719, 21.954], [10.127, 2.96, 23.527], [8.348, 5.215, 21.785], [3.127, 6.952, 25.104], [3.126, 8.204, 23.52], [10.128, 1.703, 25.109], [6.628, 0.236, 23.717], [6.627, 1.701, 25.112], [4.938, 3.517, 20.009], [6.904, 2.657, 20.342], [8.378, 0.553, 25.535], [1.376, 9.618, 24.006], [3.127, 1.702, 25.113], [6.411, 6.304, 21.687], [4.685, 7.737, 18.378], [8.376, 8.249, 25.48], [3.143, 0.739, 21.364], [4.876, 8.246, 25.478], [8.378, 2.995, 25.483], [4.876, 4.364, 24.01], [6.627, 5.483, 23.719], [8.377, 4.37, 24.012], [9.67, 2.632, 19.902], [3.243, 10.483, 17.371], [3.146, 4.628, 19.981], [1.378, 8.247, 25.479], [4.878, 9.618, 24.006], [4.978, 9.967, 21.904], [3.031, 8.559, 17.273], [1.378, 5.806, 25.536], [3.824, 1.924, 19.154], [6.621, 2.956, 23.532], [7.827, 4.796, 18.028], [10.188, 5.149, 19.805], [8.702, 1.969, 14.01], [9.748, 7.732, 16.745], [9.465, 0.885, 13.731], [8.533, 2.274, 15.177], [3.443, 5.862, 12.448], [1.31, 4.718, 21.954], [0.181, 3.818, 14.603], [8.179, 6.577, 15.64], [8.405, 9.178, 19.606], [1.311, 5.308, 15.826], [10.216, 1.134, 21.432], [8.527, 7.293, 16.67], [5.084, 4.219, 18.112], [0.482, 1.851, 15.773], [4.241, 2.214, 16.47], [0.705, 4.96, 14.828], [3.163, 9.69, 20.053], [0.563, 5.899, 13.801], [3.237, 5.532, 11.355], [5.599, 6.486, 16.139], [1.246, 3.484, 19.478]]}, "structure_after_r2SCAN": {"cell_angstrom": [10.5, 10.5, 31.0], "elements": "O O Si O Si Si Si O O O O Si O O O O O O O Si O Si O Si O Si Si O O Si O Si O O O O O Si O O Si O Si Si O O Si O O O O Si Si O O O Si O Si O O O O O O O O Si O Si Si O Hf O O Hf O Hf O O Hf O Hf O O O O O Hf Hf O O Hf O O O O Hf O O Hf O O O O O O O Hf Hf O O O O Hf O Hf O Hf Hf O O Hf Hf Hf O O Hf O O Hf O Hf O O O O Hf O Hf O O O O O C O O O C O O O Y O Y C O Y O C O O O O Y", "tags": "0111000110110110100101010110110110111100010001011111101100011000100111012211111112222121122112112121121111221221212222211222112122222111221121211111111111111111111111", "positions_angstrom": [[1.367, 3.552, 9.49], [1.984, 2.978, 11.949], [6.923, 4.802, 9.998], [6.54, 6.997, 13.535], [2.68, 0.043, 7.694], [1.785, 3.06, 7.993], [7.221, 2.867, 6.378], [5.825, 1.138, 14.276], [9.658, 9.622, 12.046], [1.906, 1.447, 7.926], [5.895, 10.406, 11.764], [3.384, 9.752, 12.31], [5.672, 4.278, 9.082], [8.721, 6.235, 12.36], [1.622, 8.533, 15.771], [3.459, 10.0, 9.04], [10.511, 10.598, 16.37], [0.466, 3.497, 7.068], [2.461, 7.602, 9.02], [0.113, 9.091, 15.876], [6.526, 1.433, 5.977], [10.318, 6.084, 12.35], [8.234, 2.994, 7.73], [7.237, 9.918, 11.003], [9.153, 5.465, 7.0], [7.257, 6.858, 12.095], [9.026, 9.927, 13.508], [6.089, 9.77, 7.211], [8.092, 0.804, 11.169], [5.855, 10.312, 13.396], [8.081, 5.749, 9.319], [0.519, 8.974, 11.432], [3.473, 0.869, 12.156], [5.876, 3.805, 6.591], [2.021, 1.639, 14.282], [0.494, 7.391, 11.718], [6.412, 5.79, 11.194], [2.858, 2.13, 13.013], [10.291, 7.312, 8.314], [7.688, 7.738, 7.789], [4.943, 3.433, 7.902], [9.828, 8.943, 14.455], [8.811, 6.591, 8.121], [9.366, 3.856, 6.848], [3.839, 0.305, 6.547], [3.832, 8.647, 11.173], [5.399, 0.698, 6.943], [4.061, 3.133, 13.5], [10.027, 2.461, 11.087], [4.444, 9.46, 13.573], [3.584, 6.172, 13.302], [0.808, 3.458, 10.996], [8.456, 2.338, 11.366], [5.242, 8.067, 9.001], [7.596, 3.463, 10.624], [6.468, 4.679, 14.852], [3.756, 8.474, 9.572], [8.5, 3.417, 5.459], [6.584, 8.789, 8.378], [7.421, 9.755, 13.693], [0.274, 4.918, 11.373], [1.533, 9.385, 7.398], [3.312, 3.668, 7.691], [7.314, 9.8, 9.427], [7.403, 8.321, 11.412], [0.505, 9.265, 9.791], [5.182, 1.82, 8.134], [3.256, 1.996, 17.545], [8.002, 2.627, 12.99], [6.571, 6.276, 14.977], [1.046, 8.33, 8.577], [1.763, 9.526, 12.316], [8.061, 10.131, 23.919], [4.563, 1.067, 25.446], [1.751, 2.657, 17.446], [4.761, 9.24, 20.058], [6.103, 10.771, 19.654], [5.387, 2.965, 14.888], [4.265, 7.648, 21.236], [4.424, 2.473, 21.481], [9.995, 6.585, 21.38], [9.809, 5.999, 23.638], [1.057, 4.88, 23.923], [2.811, 0.743, 23.635], [2.81, 5.991, 23.628], [7.986, 10.953, 21.675], [9.811, 0.748, 23.627], [6.614, 8.302, 20.456], [0.841, 9.312, 20.137], [6.311, 7.467, 25.02], [1.059, 1.065, 25.448], [6.095, 5.71, 19.946], [2.752, 6.235, 21.46], [1.057, 3.507, 25.397], [1.443, 8.523, 18.44], [7.543, 7.983, 17.572], [4.556, 3.509, 25.401], [5.798, 6.298, 17.912], [2.809, 3.465, 23.441], [1.335, 7.625, 21.208], [8.05, 4.586, 19.684], [8.058, 6.319, 25.454], [9.997, 10.714, 19.628], [1.422, 2.47, 20.749], [1.116, 10.562, 21.831], [9.512, 8.295, 20.474], [9.81, 8.722, 23.44], [6.31, 8.72, 23.437], [6.189, 1.402, 21.325], [9.811, 7.469, 25.026], [4.56, 6.318, 25.442], [4.601, 5.199, 21.861], [9.811, 3.472, 23.44], [8.053, 5.679, 21.7], [2.811, 7.464, 25.016], [2.81, 8.716, 23.432], [9.812, 2.215, 25.021], [6.312, 0.748, 23.63], [6.311, 2.213, 25.025], [4.655, 3.995, 19.941], [6.62, 3.123, 20.27], [8.062, 1.066, 25.447], [1.06, 10.13, 23.919], [2.811, 2.214, 25.025], [6.111, 6.763, 21.597], [4.472, 8.143, 18.311], [8.06, 8.761, 25.393], [2.86, 1.225, 21.227], [4.56, 8.759, 25.39], [8.062, 3.507, 25.395], [4.56, 4.876, 23.922], [6.311, 5.995, 23.631], [8.061, 4.882, 23.925], [9.396, 3.093, 19.755], [3.175, 10.886, 17.256], [2.813, 5.038, 19.914], [1.063, 8.759, 25.392], [4.562, 10.13, 23.919], [4.674, 10.442, 21.812], [2.851, 8.976, 17.265], [1.062, 6.318, 25.449], [3.726, 2.305, 19.086], [6.305, 3.469, 23.444], [7.513, 5.206, 17.925], [9.895, 5.613, 19.694], [8.484, 2.043, 14.047], [9.604, 8.07, 16.811], [9.375, 1.043, 13.818], [8.21, 2.358, 15.191], [3.515, 5.845, 12.19], [0.996, 5.198, 21.878], [-0.109, 3.651, 13.934], [8.094, 6.882, 15.658], [8.107, 9.648, 19.545], [0.464, 4.645, 15.818], [9.936, 1.627, 21.315], [8.378, 7.643, 16.677], [4.702, 4.746, 18.066], [0.506, 2.109, 15.635], [4.311, 2.576, 16.442], [0.207, 4.688, 14.594], [2.89, 10.145, 19.944], [0.315, 5.86, 13.917], [3.428, 5.533, 11.074], [5.481, 6.82, 15.998], [0.953, 3.924, 19.242]]}, "run_times": ["melt and quench of 2 cells with the learned potential PET-MAD, 64 runs (166 atoms): 2,106 to 6,745 s each on 4 vCPUs (AMD EPYC, Intel Xeon).", "r²SCAN relaxation, 125 runs (166 atoms): 161 to 999 s each on 16 vCPUs (AMD EPYC, Intel Xeon).", "HSE06 single point, 4 runs (166 atoms): 435 to 1,223 s each on 16 vCPUs (AMD EPYC, Intel Xeon)."]}